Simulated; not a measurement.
{"formula": "C14H11NO2", "space_group": "P-1", "property": "electric field gradients and quadrupole couplings", "method": {"name": "r²SCAN+rVV10", "program": "dft", "known_error": "In our tests on 74 crystals, 83 quadrupole couplings of various elements lay typically 10% from the measured ones, and within 25% four times in five, though small ones can be far off."}, "notes": ["The gradients are for atoms at rest. Vzz is the tensor's principal value of largest size. A coupling is the size of eQVzz/h, for the isotope's tabulated quadrupole moment Q (Stone, IAEA, INDC(NDS)-0833, 2021). A site's number counts its element's sites in the structure's order.", "Our tests had no ²H, and no ¹⁴N in a molecule. Where water or a CH₃, NH₃ or NH₄ group turns, a measured coupling is an average, and can be far smaller.", "The remaining notes are on the crystal's structure and ground state.", "In a crystal of molecules, the gap in r²SCAN+rVV10 was typically 35 to 45% narrower than by G₀W₀ in our tests."], "caution": "Some of these results are doubtful; see the notes after them.", "values": {"sites": {"C1": {"Vzz_1e21_V_per_m2": 0.93, "asymmetry": 0.51}, "C2": {"Vzz_1e21_V_per_m2": -2.73, "asymmetry": 0.74}, "C3": {"Vzz_1e21_V_per_m2": 2.11, "asymmetry": 0.44}, "C4": {"Vzz_1e21_V_per_m2": 2.46, "asymmetry": 0.15}, "C5": {"Vzz_1e21_V_per_m2": 0.69, "asymmetry": 0.57}, "C6": {"Vzz_1e21_V_per_m2": -3.79, "asymmetry": 0.25}, "C7": {"Vzz_1e21_V_per_m2": 2.41, "asymmetry": 0.22}, "C8": {"Vzz_1e21_V_per_m2": 1.02, "asymmetry": 0.59}, "C9": {"Vzz_1e21_V_per_m2": -3.71, "asymmetry": 0.66}, "C10": {"Vzz_1e21_V_per_m2": 2.62, "asymmetry": 0.2}, "C11": {"Vzz_1e21_V_per_m2": 2.3, "asymmetry": 0.22}, "C12": {"Vzz_1e21_V_per_m2": 1.26, "asymmetry": 0.83}, "C13": {"Vzz_1e21_V_per_m2": -2.44, "asymmetry": 0.93}, "C14": {"Vzz_1e21_V_per_m2": 0.99, "asymmetry": 0.57}, "H1": {"Vzz_1e21_V_per_m2": 2.73, "asymmetry": 0.02, "isotope": "2H", "quadrupole_coupling_size_MHz": 0.188, "highest_NQR_line_MHz": 0.142}, "H2": {"Vzz_1e21_V_per_m2": 2.72, "asymmetry": 0.03, "isotope": "2H", "quadrupole_coupling_size_MHz": 0.188, "highest_NQR_line_MHz": 0.142}, "H3": {"Vzz_1e21_V_per_m2": 2.96, "asymmetry": 0.07, "isotope": "2H", "quadrupole_coupling_size_MHz": 0.204, "highest_NQR_line_MHz": 0.157}, "H4": {"Vzz_1e21_V_per_m2": 2.94, "asymmetry": 0.08, "isotope": "2H", "quadrupole_coupling_size_MHz": 0.203, "highest_NQR_line_MHz": 0.156}, "H5": {"Vzz_1e21_V_per_m2": 2.77, "asymmetry": 0.03, "isotope": "2H", "quadrupole_coupling_size_MHz": 0.191, "highest_NQR_line_MHz": 0.145}, "H6": {"Vzz_1e21_V_per_m2": 2.73, "asymmetry": 0.01, "isotope": "2H", "quadrupole_coupling_size_MHz": 0.189, "highest_NQR_line_MHz": 0.142}, "H7": {"Vzz_1e21_V_per_m2": 2.17, "asymmetry": 0.24, "isotope": "2H", "quadrupole_coupling_size_MHz": 0.15, "highest_NQR_line_MHz": 0.122}, "H8": {"Vzz_1e21_V_per_m2": 2.92, "asymmetry": 0.05, "isotope": "2H", "quadrupole_coupling_size_MHz": 0.202, "highest_NQR_line_MHz": 0.154}, "H9": {"Vzz_1e21_V_per_m2": 2.88, "asymmetry": 0.07, "isotope": "2H", "quadrupole_coupling_size_MHz": 0.199, "highest_NQR_line_MHz": 0.153}, "H10": {"Vzz_1e21_V_per_m2": 2.76, "asymmetry": 0.04, "isotope": "2H", "quadrupole_coupling_size_MHz": 0.19, "highest_NQR_line_MHz": 0.145}, "H11": {"Vzz_1e21_V_per_m2": 2.78, "asymmetry": 0.01, "isotope": "2H", "quadrupole_coupling_size_MHz": 0.192, "highest_NQR_line_MHz": 0.145}, "O1": {"Vzz_1e21_V_per_m2": 14.8, "asymmetry": 0.43, "isotope": "17O", "quadrupole_coupling_size_MHz": 9.17, "highest_NQR_line_MHz": 2.66}, "O2": {"Vzz_1e21_V_per_m2": -12.2, "asymmetry": 0.83, "isotope": "17O", "quadrupole_coupling_size_MHz": 7.57, "highest_NQR_line_MHz": 2.06}, "N": {"Vzz_1e21_V_per_m2": -4.2, "asymmetry": 0.87, "Vzz_axis": "at 90° to the line to its nearest atom, an H", "isotope": "14N", "quadrupole_coupling_size_MHz": 2.07, "highest_NQR_line_MHz": 2.01}}}, "structure": {"cell": {"a": 5.248, "b": 9.162, "c": 10.655, "alpha": 74.97, "beta": 84.68, "gamma": 82.46}, "sites": [["C", "2i", 0.0103, 0.1499, 0.0748], ["C", "2i", 0.037, 0.7088, 0.8773], ["C", "2i", 0.0735, 0.3495, 0.708], ["C", "2i", 0.0885, 0.8031, 0.4577], ["C", "2i", 0.0986, 0.4605, 0.7776], ["C", "2i", 0.1012, 0.424, 0.2585], ["C", "2i", 0.1291, 0.1377, 0.6132], ["C", "2i", 0.1367, 0.2943, 0.2106], ["C", "2i", 0.1436, 0.5936, 0.3649], ["C", "2i", 0.212, 0.2122, 0.6974], ["C", "2i", 0.231, 0.6667, 0.4477], ["C", "2i", 0.2729, 0.0758, 0.1283], ["C", "2i", 0.2778, 0.4679, 0.8673], ["C", "2i", 0.3199, 0.1514, 0.2374], ["H", "2i", 0.0117, 0.1753, 0.9686], ["H", "2i", 0.1432, 0.9231, 0.8866], ["H", "2i", 0.1472, 0.8627, 0.5238], ["H", "2i", 0.2371, 0.0321, 0.602], ["H", "2i", 0.2761, 0.9527, 0.1634], ["H", "2i", 0.2749, 0.0793, 0.3343], ["H", "2i", 0.3529, 0.6073, 0.9834], ["H", "2i", 0.3815, 0.1679, 0.7517], ["H", "2i", 0.3986, 0.6212, 0.5033], ["H", "2i", 0.4223, 0.1006, 0.05], ["H", "2i", 0.5199, 0.1739, 0.2352], ["O", "2i", 0.25, 0.4551, 0.3443], ["O", "2i", 0.462, 0.3693, 0.9047], ["N", "2i", 0.2314, 0.5975, 0.9142]], "relaxed_in": "r²SCAN+rVV10", "starting_structure": "a measured one from the Crystallography Open Database"}, "ground_state": {"method": "r²SCAN+rVV10", "program": "dft", "energy_above_hull_meV_per_atom": 167, "magnetic_order": "none"}, "notes_on_the_results": {"notes": ["By Löwdin's projections, N's p orbital along the axis of Vzz holds 1.50 electrons, and the two across it 1.26 each on average. These counts move charge from anions to cations, so they compare only between sites with like neighbours, and to about 0.03 electron. In our tests such counts followed large changes of a gradient, but not always those of about 10%.", "Where the asymmetry is near 1, Vzz's sign and axis say little.", "The remaining notes are on the crystal's structure and ground state.", "Its volume ends 7% smaller than in the measured structure from which it began. The calculation leaves out thermal and zero-point expansion."]}, "run_times": {"this_property": ["r²SCAN+rVV10 single point with electric field gradients (56 atoms, 84 k-points): 29 s on 16 vCPUs (Intel Xeon).", "r²SCAN+rVV10 single point (56 atoms, 84 k-points): 45 s on 16 vCPUs (Intel Xeon).", "Together these used 20 vCPU-minutes."]}}